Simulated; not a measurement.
{"film": "amorphous SiO₂ with one OH group to six Si", "guest": "Mo", "method": "Plane-wave PAW DFT in our DFT code, at Γ, in fixed periodic cells with one added atom of the guest. Many starts were proposed by a learned potential, and r²SCAN found every structure here, with a cutoff of 330 eV, coarse grids and a held total spin. Energies are single points at those structures, with a free spin and the program's search for lower electronic states, in r²SCAN, r²SCAN+rVV10 and PBEsol at 570 eV, and in HSE06 and DD-PBE0 at 510 eV. (The cutoffs are smooth, and the program's warnings quote their upper ends, 10% higher.) Another method may prefer another site, spin or path than r²SCAN's. DD-PBE0 is PBE0 with 1/ε∞ of exact exchange, here 0.47. A full shell with a wide gap was tested for a magnetic state only in r²SCAN. There is no spin–orbit coupling, and no thermal or zero-point term. A cell's highest filled and lowest empty Kohn–Sham levels are given where they lie at the guest, shifted for its images, which can put them outside the gap.", "cells": "The film is modelled by 5 periodic cells, with no surface, which were chosen from 12 for a low energy and a wide gap. The learned potential PET-MAD-S 1.6 then relaxed each, with or without a brief anneal, and kept whichever of 60 or more local disturbances lowered it, and r²SCAN+rVV10 relaxed it to zero stress. This record uses 3 of them.", "check_against_measurements": "We found no measured energy of solution or charge level to check these against. Ten ions' bonds in silica, two silicate glasses and As₂Se₃ were a mean of 3.7% from those in X-ray absorption, and mostly too long, which missed our mark of 3%. The measured ions have compensating charges nearby, which these lack, and six are in a glass of another composition.", "known_errors": "Cells scatter by a median 0.14 eV, and in 10 trials another seed's first search moved the stablest energy by a mean of 0.15 eV (each about 6% of a typical one), and at worst by 0.65 eV. In cells four times as large, 9 energies at charge +1 moved by a mean of 0.02 eV (about 1%), 16 at +2 by 0.10 eV (2%), and 10 at higher charges by 0.25 eV (5%), and at worst by 0.53 eV. About a tenth of charged sites have a potential that is centred away from the guest, and can be further off. VASP's r²SCAN, at the same structures, differed from 21 energies of solution by a mean of 0.04 eV (1.5%). A search twice as hard found a site over 0.1 eV lower for 16 of 81 charges, and ended that much higher for 3. Real films have rarer and deeper sites, and other defects, than a few small cells do, and their density may differ.", "film_alone": {"atoms_in_a_cell": {"Si": 36, "O": 75, "H": 6}, "density_g_per_cm3": 2.2, "r²SCAN_permittivity_at_Γ_as_a_median_of_three_cells": {"static": 3.94, "optical": 2.13}, "gap_at_Γ_eV": {"r²SCAN": 6.36, "r²SCAN+rVV10": 6.23, "PBEsol": 5.64, "HSE06": 7.5, "DD-PBE0": 10.59}}, "definitions": "An energy of solution is that of moving one atom from its own crystal (bcc Mo, relaxed in each semilocal method on a dense mesh), or from the vacuum, to the lowest site found in a cell. Any electrons go to or from the middle of that method's gap. A real contact sets another Fermi level, and each eV higher adds the charge × 1 eV, so a negative energy needn't mean that the metal dissolves. A charge is the whole cell's, and needn't be the guest's oxidation state. Its images are corrected by Kumagai and Oba's scheme. Charges from 0 to +3 were tried. A learned potential relaxed over 100 starts in a cell, in its voids and its bonds, and at each charge r²SCAN relaxed the lowest few and some others. In cell 2 r²SCAN also started from low sites found there for Tl. The guest replaces no atom, so a slow reaction with the film could end lower. A charge has values only if r²SCAN leaves no loose electron, hole or spin in the film in at least half of the cells, though the film's own bonds may take up or give a pair of electrons. A level under 0 or over the gap lies in a band. Two of the film's atoms count as bonded up to 0.33 Å over their covalent radii's sum, unless both are Si, Ge, B or P and they share two or more N, O or C neighbours. A bond is listed as broken or made only if their distance also changes by over 0.5 Å, and a metal's contacts with metals, Si or Ge aren't listed.", "stablest_charge_at_mid-gap": {"r²SCAN+rVV10": "+1", "HSE06": "+1", "DD-PBE0": "+1"}, "references'_moments_μB": {"the_free_atom": 6.0}, "mean_charge_levels_over_the_valence_edge_eV": {"r²SCAN": {"+3/+2": 0.42, "+2/+1": 1.66, "+1/0": 3.16}, "r²SCAN+rVV10": {"+3/+2": 0.45, "+2/+1": 1.66, "+1/0": 3.17}, "PBEsol": {"+3/+2": 0.28, "+2/+1": 1.55, "+1/0": 2.74}, "HSE06": {"+3/+2": 1.34, "+2/+1": 2.62, "+1/0": 4.13}, "DD-PBE0": {"+3/+2": 3.28, "+2/+1": 4.43, "+1/0": 6.24}}, "methods_agree_on": {"the_stablest_charge": false, "the_sign_from_its_crystal": true, "the_sign_from_the_free_atom": true}, "by_charge": {"0": {"mean_from_the_free_atom_eV": {"r²SCAN+rVV10": -3.34, "HSE06": -2.45, "DD-PBE0": -2.14}, "r²SCAN_lowest_sites": {"cell 1": {"from_its_crystal_eV": 2.4, "film's_bonds_changed": {"broken": {"O–H": 2}}, "guest's_Bader_charge_e": 1.81, "cell's_moment_μB": 2.0, "guest's_Hirshfeld_moment_μB": 1.67, "highest_filled_level": {"over_the_film's_valence_edge_eV": 3.64, "share_on_the_guest": 0.62}, "lowest_empty_level": {"over_the_film's_valence_edge_eV": 5.69, "share_on_the_guest": 0.55}}, "cell 2": {"film's_bonds_changed": {"broken": {"O–H": 1}}, "neighbours_Å": "H 1.73, O 2.02, O 2.34, O 2.42", "guest's_Bader_charge_e": 1.2, "cell's_moment_μB": 4.0, "guest's_Hirshfeld_moment_μB": 3.53, "highest_filled_level": {"over_the_film's_valence_edge_eV": 3.88, "share_on_the_guest": 0.71}}, "cell 3": {"film's_bonds_changed": {"broken": {"Si–O": 1, "O–H": 3}, "made": {"Si–O": 1, "H–H": 1}}, "guest's_Bader_charge_e": 2.03, "cell's_moment_μB": 2.0, "guest's_Hirshfeld_moment_μB": 1.61, "highest_filled_level": {"over_the_film's_valence_edge_eV": 3.1, "share_on_the_guest": 0.59}, "lowest_empty_level": {"over_the_film's_valence_edge_eV": 4.32, "share_on_the_guest": 0.62}}}}, "+3": {"mean_from_its_crystal_eV": {"r²SCAN": 6.93, "r²SCAN+rVV10": 6.71, "PBEsol": 7.48}, "mean_from_the_free_atom_eV": {"r²SCAN": 1.32, "r²SCAN+rVV10": 0.73, "PBEsol": 0.36, "HSE06": 0.72, "DD-PBE0": -0.2}, "r²SCAN_lowest_sites": {"cell 1": {"from_its_crystal_eV": 6.54, "charge_correction_in_that_eV": 3.6, "film's_bonds_changed": "none", "neighbours_Å": "O 2.07, O 2.13, O 2.14, O 2.16, O 2.25, O 2.31", "guest's_Bader_charge_e": 2.03, "cell's_moment_μB": 3.0, "guest's_Hirshfeld_moment_μB": 2.55, "highest_filled_level": {"over_the_film's_valence_edge_eV": -1.8, "share_on_the_guest": 0.69}, "lowest_empty_level": {"over_the_film's_valence_edge_eV": 0.96, "share_on_the_guest": 0.76}}, "cell 2": {"charge_correction_in_that_eV": 3.64, "film's_bonds_changed": "none", "neighbours_Å": "O 2.12, O 2.13, O 2.17, O 2.22, O 2.28, O 2.37", "guest's_Bader_charge_e": 2.01, "cell's_moment_μB": 3.0, "guest's_Hirshfeld_moment_μB": 2.58, "highest_filled_level": {"over_the_film's_valence_edge_eV": -1.94, "share_on_the_guest": 0.68}, "lowest_empty_level": {"over_the_film's_valence_edge_eV": 0.67, "share_on_the_guest": 0.78}}, "cell 3": {"charge_correction_in_that_eV": 3.55, "film's_bonds_changed": {"made": {"Si–O": 1}}, "guest's_Bader_charge_e": 2.0, "cell's_moment_μB": 3.0, "guest's_Hirshfeld_moment_μB": 2.59, "highest_filled_level": {"over_the_film's_valence_edge_eV": -1.83, "share_on_the_guest": 0.67}, "lowest_empty_level": {"over_the_film's_valence_edge_eV": 0.8, "share_on_the_guest": 0.78}}}}}, "doubts": ["Some of these results are doubtful; see the notes after them."], "notes_on_the_results": {"doubts": ["No lower charge than the stablest was tried.", "At charge 0, the cells' sites rank quite differently in DD-PBE0 than in r²SCAN, so the mean there is probably too high, and its levels unsure.", "At charge +1 in cell 3, the film ends 0.06 eV lower in r²SCAN once the guest is taken out again, and that gain isn't counted.", "At charge +2 in cell 3, the film ends 0.06 eV lower in r²SCAN once the guest is taken out again, and that gain isn't counted.", "At charge +2, the cells' sites rank quite differently in PBEsol and DD-PBE0 than in r²SCAN, so the mean there is probably too high, and its levels unsure.", "At charge +3 in cell 3, the film ends 0.05 eV lower in r²SCAN once the guest is taken out again, and that gain isn't counted."]}, "run_times": ["the guest's starting places, by geometry alone, 3 runs: 13 to 18 s each on 4 vCPUs (AMD EPYC).", "relaxations with a learned potential, and not DFT, 24 runs (118 atoms): 3 to 37 s each on one shared H100.", "relaxations at each charge, in r²SCAN at the searches' cutoff, in our DFT code, 3 runs (118 atoms): 208 to 236 s each on one H200.", "relaxations at each charge, in r²SCAN at the searches' cutoff, in our DFT code, 6 runs (118 atoms): 332 to 9,551 s each on 4 vCPUs (AMD EPYC 9755, Intel Xeon).", "single points in r²SCAN, then r²SCAN+rVV10, then PBEsol, with the search for lower states, in our DFT code, 15 runs (117 to 118 atoms): 43 to 1,538 s each on 8 vCPUs (AMD EPYC, AMD EPYC 9755, Intel Xeon).", "single points in HSE06, then DD-PBE0, with the search for lower states, in our DFT code, 3 runs (117 atoms): 13 to 15 s each on one H200.", "relaxations of the film with the guest taken out, in r²SCAN at the searches' cutoff, in our DFT code, 3 runs (117 atoms): 594 to 1,163 s each on 4 vCPUs (AMD EPYC, AMD EPYC 9755, Intel Xeon).", "single points in r²SCAN, with the search for lower states, in our DFT code, 3 runs (117 atoms): 164 to 193 s each on 8 vCPUs (AMD EPYC 9755, Intel Xeon).", "single points in HSE06, then DD-PBE0, with the search for lower states, in our DFT code, 12 runs (118 atoms): 32 to 48 s each on one H100.", "the free atom in r²SCAN, in our DFT code (1 atoms): 24 s on 8 vCPUs (AMD EPYC).", "the free atom in r²SCAN+rVV10, in our DFT code (1 atoms): 32 s on 8 vCPUs (AMD EPYC).", "the free atom in PBEsol, in our DFT code (1 atoms): 15 s on 8 vCPUs (AMD EPYC).", "the free atom in HSE06, in our DFT code (1 atoms): 23 s on 8 vCPUs (AMD EPYC).", "the free atom in DD-PBE0, in our DFT code (1 atoms): 33 s on 8 vCPUs (AMD EPYC).", "the guest's own crystal, relaxed in r²SCAN, in our DFT code (1 atoms): 11 s on 8 vCPUs (AMD EPYC).", "the guest's own crystal, relaxed in r²SCAN+rVV10, in our DFT code (1 atoms): 14 s on 8 vCPUs (AMD EPYC).", "the guest's own crystal, relaxed in PBEsol, in our DFT code (1 atoms): 8 s on 8 vCPUs (AMD EPYC)."]}